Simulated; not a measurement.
{"formula": "Sr2MgAu4Al3", "space_group": "P-4m2", "property": "electron–phonon coupling and superconductivity", "method": {"name": "Harmonic phonons and their coupling to the electrons by linear response in r²SCAN, without spin–orbit coupling, and then the isotropic Eliashberg equations, with an assumed μ* of 0.13, the conventional value (arXiv:cond-mat/9604124), which we take at the phonons' root mean square energy", "program": "dft", "known_error": "In our tests on 39 superconductors it gave 0.3 to 5.5 times the measured transition temperature, and typically 1.3 times, on 20 its λ was typically 1.5 times the value inferred from experiment, and a few metals that hardly superconduct, or don't, got transitions of up to 12 K."}, "notes": ["The mesh of phonons stands for a supercell 13 Å wide. The electrons' smearing of 0.4 eV, with which the phonons were calculated, can hide a weak charge-density wave. For the sums over the Fermi surface, the phonons and their coupling were interpolated onto a much denser mesh.", "Spin–orbit coupling is left out, which may matter with Au.", "Our own script gets the gap at 0 K, which is Δ and not 2Δ, from the isotropic transition by Mitrović's fit, the coherence length from that gap, and the penetration depth from λ and the plasma energy, as means over directions for a crystal without defects."], "structure": {"cell": {"a": 4.567, "c": 10.482}, "sites": [["Sr", "2g", 0, 0.5, 0.2577], ["Mg", "1a", 0, 0, 0], ["Au", "1c", 0.5, 0.5, 0.5], ["Au", "1d", 0, 0, 0.5], ["Au", "2g", 0, 0.5, 0.8645], ["Al", "1b", 0.5, 0.5, 0], ["Al", "2g", 0, 0.5, 0.6205]], "relaxed_in": "r²SCAN", "starting_structure": "a calculated one from the Alexandria database"}, "values": {"electron_phonon_coupling_lambda": 0.61, "lambda_by_the_element_that_moves": {"Sr": 0.07, "Mg": 0.03, "Au": 0.38, "Al": 0.12}, "three_lowest_branches_share_of_lambda_percent": 35, "most_strongly_coupled_share_of_the_zone_that_gives_half_of_lambda_percent": 44, "superconducting_temperature_K": 1.3, "superconducting_temperature_at_other_mu_star_K": {"0.10": 1.9, "0.16": 0.82}, "superconducting_temperature_anisotropic_K": 1.4, "superconducting_temperature_by_mcmillans_formula_K": 1.6, "superconducting_temperature_by_allen_and_dynes_formula_K": 1.7, "superconducting_gap_meV": 0.2, "gap_spread_percent": 39, "london_penetration_depth_nm": 53, "coherence_length_nm": 400, "sommerfeld_coefficient_with_phonon_enhancement_mJ_per_K2_per_mol_of_formula_units": 20, "states_of_both_spins_at_fermi_level_per_eV_per_atom": 0.52, "plasma_energy_eV": 4.7, "root_mean_square_fermi_speed_1e6_m_per_s": 0.6, "coupling_weighted_logarithmic_mean_phonon_energy_meV": 8.3, "coupling_weighted_root_mean_square_phonon_energy_meV": 15, "lambda_times_mean_square_phonon_energy_meV2": 140, "phonon_energy_below_which_half_of_lambda_lies_meV": 7.3, "highest_phonon_energy_meV": 35}, "ground_state": {"method": "r²SCAN", "program": "dft", "energy_above_hull_meV_per_atom": 12, "magnetic_order": "none"}, "notes_on_the_results": {"notes": ["The anisotropic transition temperature is from equations that let the gap vary over the Fermi surface, and follow the density of states away from the Fermi level. At a quarter of that temperature, the middle 90% of the states at the Fermi level have gaps of 0.16 to 0.24 meV, a spread of 39% of their mean.", "With an eighth of the points on the mesh for the Fermi surface, λ comes out within 1%, and the transition within 0.1 K. The full mesh's density of states is within 3% of the converged one. The phonons' own mesh wasn't refined. At q = (0, 0, 0.5), q = (0.5, 0, 0.5) and q = (0.5, 0.5, 0.5) in the reciprocal axes of the cell that is given, where a distortion would double the primitive cell, the phonons are merely interpolated, so an instability there could be missed."]}, "run_times": {"this_property": ["r²SCAN single point, 2 runs (10 atoms): 11 s (75 k-points) and 33 s (384 k-points) on 4 vCPUs (Intel Xeon).", "r²SCAN relaxation (10 atoms, 192 k-points, 2 steps): 5 s on 16 vCPUs (AMD EPYC).", "r²SCAN DFPT electron–phonon coupling with its ground state, Boltzmann resistivity and Eliashberg equations (10 atoms, 216 k-points, 8-point q-mesh, 4,096-point fine k- and q-mesh): 33 min on 60 vCPUs (Intel Xeon).", "Together these used 33 vCPU-hours."]}}